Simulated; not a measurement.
{"formula": "Fe(NH3)2PO4", "space_group": "P2_1/c", "property": "effective masses", "method": {"name": "r²SCAN+U without spin–orbit coupling or phonons, as the bare bands' conductivity masses, averaged over each edge's carriers at 300 K", "program": "The DFT code and BoltzTraP2 26.3.1"}, "notes": ["A carrier's mass is the harmonic mean over directions.", "The distance to the next band is the least at one k-point, among the states within 0.1 eV of the edge.", "The moments are held in their order, which a real crystal may have lost at 300 K. Another order, even of nearly the same energy, can halve or double a heavy mass.", "Values are capped at 50 mₑ. A heavier mass is only rough, and the interpolation's noise can make it far too light.", "These masses can depend strongly on the U, and with the same U two codes differed by a quarter in one of our tests. Real carriers in such a crystal may hop as small polarons, which are left out.", "The remaining notes are on the crystal's structure and ground state.", "In our tests on oxides, the gap in r²SCAN with a U missed measured ones by 0.5 eV on average, and was about as often too wide as too narrow.", "r²SCAN+U can choose the wrong magnetic order, or give one to a crystal that really has none."], "caution": "Some of these results are doubtful; see the notes after them.", "values": {"electron_mass_mₑ": "over 50", "electron_masses_by_direction_mₑ": {"along c": "over 50", "along b": "over 50", "normal to the bc plane": "over 50"}, "electron_density_of_states_mass_mₑ": 31, "effective_density_of_conduction_states_at_300_K_per_cm3": 4.4e+21, "distance_to_the_next_conduction_band_of_its_spin_eV": 0.0, "hole_mass_mₑ": 11, "hole_masses_by_direction_mₑ": {"along b": 4.7, "at 6° from the normal to the ab plane": 26, "at 6° from a": "over 50"}, "hole_density_of_states_mass_mₑ": 11, "effective_density_of_valence_states_at_300_K_per_cm3": 9.7e+20, "distance_to_the_next_valence_band_of_its_spin_eV": 0.0}, "structure": {"cell": {"a": 6.386, "b": 10.148, "c": 9.637, "beta": 128.25}, "sites": [["Fe", "4e", 0.1656, 0.1581, 0.4115], ["P", "4e", 0.209, 0.6619, 0.9592], ["O", "4e", 0.0603, 0.7187, 0.3379], ["O", "4e", 0.126, 0.5353, 0.8468], ["O", "4e", 0.1469, 0.6501, 0.0899], ["O", "4e", 0.4879, 0.1819, 0.4261], ["N", "4e", 0.2336, 0.1439, 0.0126], ["N", "4e", 0.4171, 0.1034, 0.687], ["H", "4e", 0.1444, 0.0778, 0.9111], ["H", "4e", 0.156, 0.1358, 0.0781], ["H", "4e", 0.3261, 0.025, 0.6956], ["H", "4e", 0.4025, 0.5733, 0.7751], ["H", "4e", 0.4328, 0.127, 0.0995], ["H", "4e", 0.4441, 0.1761, 0.77]], "relaxed_in": "r²SCAN+U (U = 2.5 eV on Fe)", "starting_structure": "a calculated one from the Materials Project"}, "ground_state": {"method": "r²SCAN+U", "program": "dft", "energy_above_hull_meV_per_atom": 0, "magnetic_order": "antiferromagnetic"}, "notes_on_the_results": {"notes": ["Electrons: 98 mₑ along c, 100 along b and 650 normal to the bc plane, with a harmonic mean of 140. Their density-of-states mass, with all bands and valleys, is 31.5 mₑ. At the edge's own wavevector, the next band of its spin lies 0.02 eV higher. Among the states within 0.1 eV of the edge, that vertical distance falls to zero.", "Holes: 4.69 mₑ along b, 25.8 at 6° from the normal to the ab plane and 55 at 6° from a, with a harmonic mean of 11.1. Their density-of-states mass, with all bands and valleys, is 11.4 mₑ. At the edge's own wavevector, the next band of its spin lies 0.08 eV lower. Among the states within 0.1 eV of the edge, that vertical distance falls to zero.", "The magnetic cell is twice as large as the crystal's primitive cell. That folds the bands, so the next band can be the same one, brought from another wavevector."], "on_the_method": {"known_error": "We have no test on magnets or on bands as narrow as its electrons' and holes', whose masses depend strongly on the functional and the U, and whose real carriers often hop as small polarons."}}, "run_times": {"this_property": ["r²SCAN+U single point with band energies, 8 runs (112 atoms, 40 k-points, spin-polarised): from 47 s (bands at 1 k-point) to 6.4 min (bands at 160 k-points) on 16 vCPUs (AMD EPYC), summing to 35 min.", "BoltzTraP2, band interpolation and Boltzmann transport (112 atoms, 52 bands, 212 irreducible k-points): 10 s on 4 vCPUs (AMD EPYC).", "Together these used 9.3 vCPU-hours."]}}